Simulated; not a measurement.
{"formula": "NaNb3O8", "space_group": "Ibam", "property": "lattice thermal conductivity", "of": {"temperature_K": 300}, "method": {"name": "the phonons' Boltzmann equation by relaxation times, with three-phonon and isotope scattering, and wave-like tunnelling between branches, on forces from r²SCAN", "program": "The DFT code and phono3py 4.13, with our own scripts for the force constants", "known_error": "In our tests near 300 K, some in PBEsol, crystals that were too anharmonic for this method or had imaginary modes came out at 0.3 to 4 times the measured value."}, "notes": ["An element's sites are numbered in the order in which the structure lists them.", "Wavevectors q are in the reciprocal axes of the conventional cell.", "The remaining notes are on the crystal's structure and ground state.", "A real form can lie above another if it is made at high pressure or temperature. DFT can also misrank two forms, as r²SCAN puts rutile above anatase, and hcp Co above bcc.", "The gap in r²SCAN is typically 20 to 30% too narrow, by our tests."], "caution": "Some of these results are doubtful; see the notes after them.", "structure": {"cell": {"a": 7.35, "b": 10.272, "c": 7.089}, "sites": [["Na", "4a", 0, 0, 0.25], ["Nb", "4b", 0.5, 0, 0.25], ["Nb", "8j", 0.2467, 0.2371, 0], ["O", "8j", 0.0183, 0.1653, 0], ["O", "8j", 0.1038, 0.5789, 0], ["O", "16k", 0.1992, 0.3619, 0.1995]], "relaxed_in": "r²SCAN", "starting_structure": "a measured one from the Crystallography Open Database"}, "values": {"conductivity_W_per_m_K": null}, "ground_state": {"method": "r²SCAN", "program": "dft", "energy_above_hull_meV_per_atom": 13, "magnetic_order": "none"}, "notes_on_the_results": {"notes": ["The conductivity isn't settled, since the fitted force constants give imaginary phonons, among them a long sound wave of 4i cm⁻¹ at q = (0, 1/6, 0) (in the Brillouin zone of Ibam), moving the atoms mostly along c, with 64% of its kinetic energy on Nb (42% on Nb2 and 22% on Nb1) and 31% on O (16% on O3), which may be the fit's error or a real instability.", "With the imaginary modes simply left out, phono3py gives 2.6 W/(m K) at 300 K, as a mean over directions, with principal values from 2.4 to 2.9. That is by relaxation times and tunnelling, and without four-phonon scattering. It may be far off, and counts as no value. In our test in DFT, five real crystals with modes of up to 110i cm⁻¹ came out at 0.3 to 1.9 times their measured conductivities.", "A separate calculation of its harmonic spectrum, by frozen waves, found no imaginary mode at its own wavevectors.", "The remaining notes are on the crystal's structure and ground state.", "The crystal lies 13 meV per atom above another structure of this formula, one built by analogy with a form of LiNb₃O₈, in space group P2_1/c."]}, "run_times": {"this_property": ["Drawing of randomly displaced supercells: 2 s on 4 vCPUs (AMD EPYC).", "r²SCAN single point, 48 runs: from 9 s (120 atoms, 2 k-points) to 30 s (120 atoms, 2×2×2 k-mesh) on 16 vCPUs (AMD EPYC), summing to 12 min.", "r²SCAN single point, 14 runs: from 24 s to 28 s (both of those: 72 atoms, 4 k-points) on 4 vCPUs (AMD EPYC), summing to 5.9 min.", "r²SCAN DFPT permittivity and Born charges with their ground state (24 atoms, 72 k-points, further k-points of its own for the field's response): 19 s on 16 vCPUs (AMD EPYC).", "phono3py, harmonic phonons, after a fit of force constants to given forces (24 atoms, 250 q-points): 81 s on 16 vCPUs (AMD EPYC).", "phono3py, phonon Boltzmann transport by relaxation times with three-phonon scattering, after a fit of force constants to given forces (24 atoms, 250 q-points): 2.9 min on 16 vCPUs (AMD EPYC).", "Together these used 4.7 vCPU-hours."]}}